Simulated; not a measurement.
{"formula": "Cs4Au2BiSb", "space_group": "Amm2", "property": "lattice thermal conductivity", "of": {"temperature_K": 300}, "method": {"name": "the phonons' Boltzmann equation with three-phonon, four-phonon and isotope scattering, and wave-like tunnelling between branches, on forces from r²SCAN+rVV10", "program": "The DFT code, phono3py 4.13 and FourPhonon 1.3, with our own scripts for the force constants", "known_error": "In our test of r²SCAN near 300 K on 7 crystals with such strongly damped phonons, it was typically a factor of 1.4 from the measured value, and mostly too low."}, "notes": ["Bi and Sb are ordered here on sites with like surroundings, over which a real sample may mix them at random. The conductivity is the ordered model's. Scattering by disorder is left out, so the disordered alloy's may be several times lower, above all where it mixes unlike masses.", "The conductivity is a mean over directions, for the perfect lattice as it is at 0 K, whether or not that survives to this temperature.", "The force constants were fitted to the forces in 178 randomly displaced supercells, with Born charges found by perturbation theory with r²SCAN.", "The strongest bonds set the cubic forces' share, which says little of a loosely held atom.", "The carriers' medians are weighted by the heat that each mode carries, and that of the free path needn't be the product of the other two. These medians follow whichever modes still carry the heat, so more scattering can raise them.", "Branches are counted from the lowest at each wavevector.", "The phonons' mesh has 1,386 wavevectors, and a listed mode's share of the heat is that of all its equivalent wavevectors together. The modes nearest Γ also stand for the longer waves that the mesh misses, so their shares, and those of the lowest frequencies, depend on the mesh. The four-phonon rates are sampled at random, so the lifetime and share of a mode that is scattered mostly that way can be far off.", "Tunnelling between branches is in the conductivity, and is left out of the shares of the heat and of the medians.", "An element's sites are numbered in the order in which the structure lists them.", "Wavevectors q are in the reciprocal axes of the conventional cell. After ≡ comes the shortest equivalent one.", "The vibrations are calculated without spin–orbit coupling, which can shift them with such heavy atoms."], "caution": "Some of these results are doubtful; see the notes after them.", "structure": {"cell": {"a": 7.164, "b": 11.641, "c": 7.971}, "sites": [["Cs", "4d", 0, 0.1655, 0], ["Cs", "4e", 0.5, 0.1679, 0.3644], ["Au", "4c", 0.2563, 0, 0.6883], ["Bi", "2a", 0, 0, 0.433], ["Sb", "2b", 0.5, 0, 0.9387]], "relaxed_in": "r²SCAN+rVV10", "starting_structure": "a calculated one from the Open Quantum Materials Database"}, "values": {"conductivity_W_per_m_K": 0.39, "conductivity_by_axis_W_per_m_K": {"a": 0.35, "b": 0.48, "c": 0.33}, "isotopically_pure_conductivity_W_per_m_K": 0.39, "conductivity_in_100_nm_grains_W_per_m_K": 0.34, "conductivity_by_axis_within_one_100_nm_grain_W_per_m_K": {"a": 0.3, "b": 0.44, "c": 0.28}, "frequency_below_which_heat_is_carried_in_100_nm_grains_cm-1": {"50%": 19, "90%": 61}, "percent_of_heat_by_the_lowest_three_branches_in_100_nm_grains": 65, "lattice_thermal_diffusivity_mm2_per_s": 0.39, "isochoric_heat_capacity_MJ_per_m3_K": 0.99, "heat_carriers": {"median_free_path_nm": 7.2, "median_speed_km_per_s": 1.0, "median_lifetime_ps": 6.6, "percent_of_heat_capacity_that_carries_half_the_heat": 1.7}, "frequency_below_which_heat_is_carried_cm-1": {"50%": 17, "90%": 59}, "percent_of_heat_by_frequency_cm-1": {"0 to 10": 21, "10 to 20": 38, "20 to 30": 13, "30 to 40": 7, "40 to 50": 6, "50 to 60": 5, "60 to 70": 5, "over 70": 5}, "percent_of_heat_by_branch": {"1": 22, "2": 28, "3": 21, "4": 2, "5": 3, "6": 2, "7 to 24": 24}, "modes_that_carry_the_most_heat": [{"branch": 2, "at": "q = (1/11, 1/7, 1/9)", "equivalent_wavevectors": 8, "frequency_cm-1": 9, "speed_km_per_s": 1.6, "lifetime_ps": 27, "percent_of_heat": 2.4}, {"branch": 3, "at": "q = (0, 0, 1/9)", "equivalent_wavevectors": 2, "frequency_cm-1": 10, "speed_km_per_s": 2.2, "lifetime_ps": 35, "percent_of_heat": 2.0}, {"branch": 3, "at": "q = (1/11, 1/7, 1/9)", "equivalent_wavevectors": 8, "frequency_cm-1": 14, "speed_km_per_s": 1.9, "lifetime_ps": 15, "percent_of_heat": 1.8}, {"branch": 2, "at": "q = (1/11, 0, 0)", "equivalent_wavevectors": 2, "frequency_cm-1": 5, "speed_km_per_s": 1.2, "lifetime_ps": 110, "percent_of_heat": 1.7}, {"branch": 3, "at": "q = (1/11, 0, 1/9)", "equivalent_wavevectors": 4, "frequency_cm-1": 14, "speed_km_per_s": 2.1, "lifetime_ps": 19, "percent_of_heat": 1.6}, {"branch": 3, "at": "q = (0, 1/7, 0)", "equivalent_wavevectors": 2, "frequency_cm-1": 9, "speed_km_per_s": 2.2, "lifetime_ps": 32, "percent_of_heat": 1.6}, {"branch": 2, "at": "q = (0, 0, 1/9)", "equivalent_wavevectors": 2, "frequency_cm-1": 6, "speed_km_per_s": 1.2, "lifetime_ps": 88, "percent_of_heat": 1.5}, {"branch": 3, "at": "q = (1/11, 1/7, 0)", "equivalent_wavevectors": 4, "frequency_cm-1": 10, "speed_km_per_s": 1.9, "lifetime_ps": 23, "percent_of_heat": 1.5}], "heat_capacity_weighted_anharmonic_linewidth_percent_of_frequency": 6.1, "cubic_forces_at_classical_thermal_displacements_percent_of_harmonic": 30, "four_phonon_percent_of_heat_carrying_phonons_scattering": 17, "tunnelling_percent_of_conductivity": 22}, "ground_state": {"method": "r²SCAN+rVV10", "program": "dft", "energy_above_hull_meV_per_atom": 0, "magnetic_order": "none"}, "notes_on_the_results": {"notes": ["The conductivity would be 18% higher without four-phonon scattering, and unchanged in the relaxation-time approximation.", "Our own correction for the longest sound waves, which phono3py's mesh samples poorly, gives 7% of the conductivity.", "The grains' walls are taken to scatter every phonon. The conductivity in grains includes 0.09 W/(m K) of tunnelling, which was calculated again with the walls' scattering added to the modes' widths. The values by axis within one grain include tunnelling.", "Tunnelling isn't calculated again for the mean values without four-phonon scattering and with one isotope of each element, but is held at 0.09 W/(m K).", "By the fitted force constants, the lowest optical mode at Γ is 25 cm⁻¹, with 66% of its kinetic energy on Au and 34% on Cs (20% on Cs1 and 15% on Cs2); and the lowest mode of the waves that double the cell, at the zone-boundary point q = (0, 0, 1) ≡ (0, 1, 0), is 16 cm⁻¹, moving the atoms mostly along c, with 37% of its kinetic energy on Au, 27% on Cs (14% on Cs1 and 13% on Cs2), 23% on Bi and 13% on Sb. Under 40 cm⁻¹ the fit can be off by tens of cm⁻¹, and can hide a weak instability. A mode can be low because its atoms are heavy, so these shares needn't show which atom is held most loosely.", "At 300 K its phonons are strongly damped. Heat then also shifts their frequencies, which is left out, and can change the value by a third or more.", "A separate calculation of its harmonic spectrum, by frozen waves, found no imaginary mode at its own wavevectors.", "The remaining notes are on the crystal's structure and ground state.", "Spin–orbit coupling narrows the gap in r²SCAN+rVV10 little, if at all. In our tests on such compounds of Pb, Bi or Po, that gap was typically 20 to 30% narrower than HSE06's, which may itself be too wide."]}, "run_times": {"this_property": ["Drawing of randomly displaced supercells: 2 s on 4 vCPUs (AMD EPYC).", "r²SCAN+rVV10 single point, 166 runs: from 10 s (24 atoms, 2×2×2 k-mesh) to 66 s (40 atoms, 18 k-points) on 16 vCPUs (Intel Xeon), summing to 54 min.", "r²SCAN+rVV10 single point, 16 runs: from 27 s (24 atoms, 6 k-points) to 49 s (32 atoms, 4 k-points) on 4 vCPUs (Intel Xeon), summing to 9.4 min.", "r²SCAN DFPT permittivity and Born charges with their ground state (8 atoms, 72 k-points, 336-point k-mesh for the density and further k-points of its own for the field's response): 2.0 min on 16 vCPUs (Intel Xeon).", "phono3py and FourPhonon, phonon Boltzmann transport with three-phonon scattering and randomly sampled four-phonon processes, after a fit of force constants to given forces (8 atoms, 1,386 three-phonon q-points): 5.5 min on 16 vCPUs (AMD EPYC).", "Together these used 17 vCPU-hours."]}}